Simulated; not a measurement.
{"series": "A molecule breaks one of a surface atom's bonds (the etchant: HF; the surface: α-quartz SiO₂(0001) with 9.7 geminal silanols per nm²; the site: 1; the bond: to *O (a back bond); the atom's end groups: F₂; the atom's bonds to the solid: 2)", "what_changes": "the proton's relay", "about": "These values are gathered from the members' own records, and the series may have further members that aren't given here. A pair of members is compared in the methods that have both. The methods disagree on it if two put it in opposite orders, each by more than any stated margin, and it's otherwise too close to tell if one is within that margin. Signs are counted likewise. A percentage is null where the mean size is within the margin. Agreement between methods doesn't show that they're right.", "quantities": [{"quantity": "the barrier from the lowest earlier minimum on the surface to the saddle, in eV"}, {"quantity": "the largest rise on the whole way from the reactants to the products, any desorption included, in eV", "methods_and_checks": ["Plane-wave PAW DFT on slabs in VASP 6.6.1, with no zero-point terms. A learned potential proposed the structures, r²SCAN+rVV10 converged them, and any other method is a single point on those. Where 17 saddles from the same search were set against experiments, mostly for small molecules on silicon and metals, r²SCAN+rVV10's energy from the gas was off by 0.38 eV on average (70% of their mean size), and too low in 16. Against seven measured activation energies of eliminations from silanes, halodisilanes and germanes in the gas, r²SCAN+rVV10 with zero-point terms was off by 0.18 eV on average (8%), and missed our mark on the changes between like reactions (0.28 eV off, or about 100% of their mean size). On those molecules ωB97M-V (7%) and CCSD(T) (5%) met our marks. The highest step of one atom's removal didn't predict the measured activation energies of eight whole etches of Si and SiO₂, and missed our mark. Three of those, all by halogens or their atoms, had a stage for which no path to a stable product was found, and the other five were off by 0.8 eV on average (about 80%). These checks, and any counts of repeated searches, are from calculations in our DFT code, another code. The quickest 26 of 28 steps that were searched afresh in both codes had the same sort of outcome, though in one a search found only a part of the path. Their r²SCAN+rVV10 barriers and other energies differed by a mean 0.018 eV (under 2%), and by at most 0.05 eV but for two reaction energies (0.13 and 0.28 eV), whose searches probably found different products. The other 2 weren't compared. RPBE has no dispersion term, so can put a state that dispersion binds, as it does a large adsorbed molecule, far too high. The methods' agreement is therefore also counted without it. A value “on a cluster” is a hybrid's on the slab, corrected to the named method on a cluster that is cut from it, and so isn't independent of that hybrid's."]}, {"quantity": "the saddle's energy from the gas, in eV"}, {"quantity": "the adsorption energy, in eV", "methods_and_checks": ["Plane-wave PAW DFT on slabs in VASP 6.6.1, with no zero-point terms. A learned potential proposed the structures, r²SCAN+rVV10 converged them, and any other method is a single point on those. Where 17 saddles from the same search were set against experiments, mostly for small molecules on silicon and metals, r²SCAN+rVV10's energy from the gas was off by 0.38 eV on average (70% of their mean size), and too low in 16. Against seven measured activation energies of eliminations from silanes, halodisilanes and germanes in the gas, r²SCAN+rVV10 with zero-point terms was off by 0.18 eV on average (8%), and missed our mark on the changes between like reactions (0.28 eV off, or about 100% of their mean size). On those molecules ωB97M-V (7%) and CCSD(T) (5%) met our marks. The highest step of one atom's removal didn't predict the measured activation energies of eight whole etches of Si and SiO₂, and missed our mark. Three of those, all by halogens or their atoms, had a stage for which no path to a stable product was found, and the other five were off by 0.8 eV on average (about 80%). These checks, and any counts of repeated searches, are from calculations in our DFT code, another code. The quickest 26 of 28 steps that were searched afresh in both codes had the same sort of outcome, though in one a search found only a part of the path. Their r²SCAN+rVV10 barriers and other energies differed by a mean 0.018 eV (under 2%), and by at most 0.05 eV but for two reaction energies (0.13 and 0.28 eV), whose searches probably found different products. The other 2 weren't compared. RPBE has no dispersion term, so can put a state that dispersion binds, as it does a large adsorbed molecule, far too high. The methods' agreement is therefore also counted without it. A value “on a cluster” is a hybrid's on the slab, corrected to the named method on a cluster that is cut from it, and so isn't independent of that hybrid's."], "members": [{"member": "MeOH", "note": "Its own record lists a doubt.", "r²SCAN+rVV10": -1.54, "CCSD(T) on a cluster": -1.34, "HSE06-D3(BJ)": -1.4, "rev-vdW-DF2": -1.46, "RPBE": -0.76, "ωB97M-V on a cluster": -1.39}, {"member": "iPrOH", "note": "Its own record lists a doubt.", "r²SCAN+rVV10": -1.66, "CCSD(T) on a cluster": -1.43, "HSE06-D3(BJ)": -1.5, "rev-vdW-DF2": -1.54, "RPBE": -0.64, "ωB97M-V on a cluster": -1.49}], "agreement": {"margin": 0.03, "all methods but CCSD(T) on a cluster and RPBE and ωB97M-V on a cluster": {"on_each_member's_sign": {"agree": 2, "disagree": 0}, "on_each_pair's_order": {"agree": 1, "disagree": 0}}, "all methods": {"on_each_member's_sign": {"agree": 2, "disagree": 0}, "on_each_pair's_order": {"agree": 0, "disagree": 1}}, "HSE06-D3(BJ) against r²SCAN+rVV10": {"on_each_member's_sign": {"agree": 2, "disagree": 0}, "on_each_pair's_order": {"agree": 1, "disagree": 0}, "mean_difference": 0.15, "mean_absolute_difference_as_percent_of_the_mean_size": 9.4, "mean_absolute_difference_in_changes_between_members_as_percent_of_their_mean_size": 16.7}, "rev-vdW-DF2 against r²SCAN+rVV10": {"on_each_member's_sign": {"agree": 2, "disagree": 0}, "on_each_pair's_order": {"agree": 1, "disagree": 0}, "mean_difference": 0.1, "mean_absolute_difference_as_percent_of_the_mean_size": 6.2, "mean_absolute_difference_in_changes_between_members_as_percent_of_their_mean_size": 33.3}, "CCSD(T) on a cluster against r²SCAN+rVV10": {"on_each_member's_sign": {"agree": 2, "disagree": 0}, "on_each_pair's_order": {"agree": 1, "disagree": 0}, "mean_difference": 0.215, "mean_absolute_difference_as_percent_of_the_mean_size": 13.4, "mean_absolute_difference_in_changes_between_members_as_percent_of_their_mean_size": 25.0}, "RPBE against r²SCAN+rVV10": {"on_each_member's_sign": {"agree": 2, "disagree": 0}, "on_each_pair's_order": {"agree": 0, "disagree": 1}, "mean_difference": 0.9, "mean_absolute_difference_as_percent_of_the_mean_size": 56.2, "mean_absolute_difference_in_changes_between_members_as_percent_of_their_mean_size": 200.0}, "ωB97M-V on a cluster against r²SCAN+rVV10": {"on_each_member's_sign": {"agree": 2, "disagree": 0}, "on_each_pair's_order": {"agree": 1, "disagree": 0}, "mean_difference": 0.16, "mean_absolute_difference_as_percent_of_the_mean_size": 10.0, "mean_absolute_difference_in_changes_between_members_as_percent_of_their_mean_size": 16.7}}}, {"quantity": "the reaction energy, in eV", "methods_and_checks": ["Plane-wave PAW DFT on slabs in VASP 6.6.1, with no zero-point terms. A learned potential proposed the structures, r²SCAN+rVV10 converged them, and any other method is a single point on those. Where 17 saddles from the same search were set against experiments, mostly for small molecules on silicon and metals, r²SCAN+rVV10's energy from the gas was off by 0.38 eV on average (70% of their mean size), and too low in 16. Against seven measured activation energies of eliminations from silanes, halodisilanes and germanes in the gas, r²SCAN+rVV10 with zero-point terms was off by 0.18 eV on average (8%), and missed our mark on the changes between like reactions (0.28 eV off, or about 100% of their mean size). On those molecules ωB97M-V (7%) and CCSD(T) (5%) met our marks. The highest step of one atom's removal didn't predict the measured activation energies of eight whole etches of Si and SiO₂, and missed our mark. Three of those, all by halogens or their atoms, had a stage for which no path to a stable product was found, and the other five were off by 0.8 eV on average (about 80%). These checks, and any counts of repeated searches, are from calculations in our DFT code, another code. The quickest 26 of 28 steps that were searched afresh in both codes had the same sort of outcome, though in one a search found only a part of the path. Their r²SCAN+rVV10 barriers and other energies differed by a mean 0.018 eV (under 2%), and by at most 0.05 eV but for two reaction energies (0.13 and 0.28 eV), whose searches probably found different products. The other 2 weren't compared. RPBE has no dispersion term, so can put a state that dispersion binds, as it does a large adsorbed molecule, far too high. The methods' agreement is therefore also counted without it. A value “on a cluster” is a hybrid's on the slab, corrected to the named method on a cluster that is cut from it, and so isn't independent of that hybrid's. A relay comes back unchanged, so it can't change this energy. Any differences here only show which forms of the surface and the product each case's search found."], "members": [{"member": "MeOH", "note": "Its own record lists a doubt. It's to the lowest product found, which is at another bond or site than the path. The path's own is -0.09 eV in r²SCAN+rVV10.", "r²SCAN+rVV10": -0.44, "HSE06-D3(BJ)": -0.26, "rev-vdW-DF2": -0.3, "RPBE": 0.12}, {"member": "iPrOH", "note": "Its own record lists a doubt. It's to the lowest product found, which is at another bond or site than the path. The path's own is -0.09 eV in r²SCAN+rVV10.", "r²SCAN+rVV10": -0.44, "HSE06-D3(BJ)": -0.26, "rev-vdW-DF2": -0.3, "RPBE": 0.12}], "agreement": {"margin": 0.03, "all methods but RPBE": {"on_each_member's_sign": {"agree": 2, "disagree": 0}, "on_each_pair's_order": {"agree": 0, "disagree": 0, "too_close_to_tell": 1}}, "all methods": {"on_each_member's_sign": {"agree": 0, "disagree": 2}, "on_each_pair's_order": {"agree": 0, "disagree": 0, "too_close_to_tell": 1}}, "HSE06-D3(BJ) against r²SCAN+rVV10": {"on_each_member's_sign": {"agree": 2, "disagree": 0}, "on_each_pair's_order": {"agree": 0, "disagree": 0, "too_close_to_tell": 1}, "mean_difference": 0.18, "mean_absolute_difference_as_percent_of_the_mean_size": 40.9, "mean_absolute_difference_in_changes_between_members_as_percent_of_their_mean_size": null}, "rev-vdW-DF2 against r²SCAN+rVV10": {"on_each_member's_sign": {"agree": 2, "disagree": 0}, "on_each_pair's_order": {"agree": 0, "disagree": 0, "too_close_to_tell": 1}, "mean_difference": 0.14, "mean_absolute_difference_as_percent_of_the_mean_size": 31.8, "mean_absolute_difference_in_changes_between_members_as_percent_of_their_mean_size": null}, "RPBE against r²SCAN+rVV10": {"on_each_member's_sign": {"agree": 0, "disagree": 2}, "on_each_pair's_order": {"agree": 0, "disagree": 0, "too_close_to_tell": 1}, "mean_difference": 0.56, "mean_absolute_difference_as_percent_of_the_mean_size": 127.3, "mean_absolute_difference_in_changes_between_members_as_percent_of_their_mean_size": null}}}]}